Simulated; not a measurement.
{"formula": "NaReO2F2", "space_group": "Cmcm", "property": "electric field gradients and quadrupole couplings", "method": {"name": "r²SCAN", "program": "dft", "known_error": "In our tests on 74 crystals, none a known magnet or with a U, 83 quadrupole couplings lay typically 10% from the measured ones, but small ones can be far off, and in four salts with nearly degenerate d orbitals Fe's Mössbauer splittings were mostly 1.6 to 3 times too large."}, "notes": ["The gradients are for atoms at rest. Vzz is the tensor's principal value of largest size. A coupling is the size of eQVzz/h, for the isotope's tabulated quadrupole moment Q (Stone, IAEA, INDC(NDS)-0833, 2021). A site's number counts its element's sites in the structure's order. The gradients are calculated with harder PAW data than usual, which can change the gradients at elements other than Re by about a tenth.", "Spin–orbit coupling is left out, which can move the gradients at and beside Re. In our tests it moved some heavy elements' by next to nothing, and Bi's in Bi₂Se₃ by over half.", "The gradients are those of the magnetic state, whose order, uneven filling of the orbitals or slight distortion can give a site a gradient or an asymmetry that the structure's symmetry forbids. Where it makes a site's atoms differ, the largest is given. An NQR line leaves out the hyperfine field of that order, which would split it.", "The remaining notes are on the crystal's structure and ground state.", "Without a U, r²SCAN can turn an insulating oxide or halide with moments into a metal.", "r²SCAN can give a metal moments that are too large, or that the real one lacks, and can choose the wrong order."], "caution": "Some of these results are doubtful; see the notes after them.", "values": {"sites": {"Na": {"Vzz_1e21_V_per_m2": 0.85, "asymmetry": 0.52, "isotope": "23Na", "quadrupole_coupling_size_MHz": 2.13, "highest_NQR_line_MHz": 1.11}, "Re": {"Vzz_1e21_V_per_m2": -15.6, "asymmetry": 0.26, "Vzz_axis": "along a (towards a neighbouring O)", "isotope": "187Re", "quadrupole_coupling_size_MHz": 730, "highest_NQR_line_MHz": 216}, "O1": {"Vzz_1e21_V_per_m2": 4.88, "asymmetry": 0.69, "isotope": "17O", "quadrupole_coupling_size_MHz": 3.02, "highest_NQR_line_MHz": 0.841}, "O2": {"Vzz_1e21_V_per_m2": 3.9, "asymmetry": 0.0, "isotope": "17O", "quadrupole_coupling_size_MHz": 2.42, "highest_NQR_line_MHz": 0.725}, "F": {"Vzz_1e21_V_per_m2": 9.15, "asymmetry": 0.06}}}, "structure": {"cell": {"a": 3.742, "b": 15.623, "c": 5.47}, "sites": [["Na", "4c", 0, 0.3012, 0.25], ["Re", "4c", 0, 0.0788, 0.25], ["O", "4a", 0, 0, 0], ["O", "4c", 0, 0.5883, 0.25], ["F", "8f", 0, 0.1766, 0.0055]], "relaxed_in": "r²SCAN", "starting_structure": "a guess, made by putting other elements into another crystal's structure, and relaxing or resizing it with learned potentials"}, "ground_state": {"method": "r²SCAN", "program": "dft", "energy_above_hull_meV_per_atom": 0, "magnetic_order": "antiferromagnetic"}, "notes_on_the_results": {"notes": ["At Re, a coarser mesh of k-points changes the gradient by 8%.", "By Löwdin's projections, Re's d orbitals hold 4.84 electrons, and dxy + dx²−y² − (dxz + dyz)/2 − dz² is +0.14, with z along the axis of Vzz. These counts move charge from anions to cations, so they compare only between sites with like neighbours, and to about 0.03 electron. A positive imbalance makes Vzz more positive, but uneven p orbitals, which aren't counted, often outweigh it.", "At Na, O1, O2 and F, a coarser mesh of k-points may change the gradient by up to a quarter, or by 0.04 × 10²¹ V/m² where it is small."]}, "run_times": {"this_property": ["r²SCAN single point with electric field gradients, 2 runs (12 atoms, spin-polarised, 800 eV cutoff): 3.2 min (1,152 k-points) and 3.8 min (560 k-points) on 16 vCPUs.", "r²SCAN single point (12 atoms, 560 k-points, spin-polarised): 77 s on 16 vCPUs (Intel Xeon).", "Together these used 2.2 vCPU-hours."]}}